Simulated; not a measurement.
{"formula": "Na2CoTeO6", "space_group": "Cc", "property": "electric field gradients and quadrupole couplings", "method": {"name": "r²SCAN+U (U = 2.3 eV on Co)", "program": "dft", "known_error": "In our tests on 74 crystals, none a known magnet or with a U, 83 quadrupole couplings lay typically 10% from the measured ones, but small ones can be far off, and in four salts with nearly degenerate d orbitals Fe's Mössbauer splittings were mostly 1.6 to 3 times too large."}, "notes": ["The gradients are for atoms at rest. Vzz is the tensor's principal value of largest size. A coupling is the size of eQVzz/h, for the isotope's tabulated quadrupole moment Q (Stone, IAEA, INDC(NDS)-0833, 2021). A site's number counts its element's sites in the structure's order.", "Spin–orbit coupling is left out, which can move the gradients at and beside Te. In our tests it moved some heavy elements' by next to nothing, and Bi's in Bi₂Se₃ by over half.", "The gradients are those of the magnetic state, whose order, uneven filling of the orbitals or slight distortion can give a site a gradient or an asymmetry that the structure's symmetry forbids. Where it makes a site's atoms differ, the largest is given. An NQR line leaves out the hyperfine field of that order, which would split it.", "The remaining notes are on the crystal's structure and ground state.", "The crystal's structure is within 0.1 Å of space group P-31c.", "In our tests on oxides, the gap in r²SCAN with a U missed measured ones by 0.5 eV on average, and was about as often too wide as too narrow.", "r²SCAN+U can choose the wrong magnetic order, or give one to a crystal that really has none.", "With a U, an order of the d orbitals can distort a crystal far more than it really does."], "caution": "Some of these results are doubtful; see the notes after them.", "values": {"sites": {"Na1": {"Vzz_1e21_V_per_m2": -0.51, "asymmetry": 0.15, "Vzz_axis": "along c", "isotope": "23Na", "quadrupole_coupling_size_MHz": 1.29, "highest_NQR_line_MHz": 0.646}, "Na2": {"Vzz_1e21_V_per_m2": -0.52, "asymmetry": 0.3, "Vzz_axis": "at 56° to its shortest bond (to O)", "isotope": "23Na", "quadrupole_coupling_size_MHz": 1.3, "highest_NQR_line_MHz": 0.661}, "Co": {"Vzz_1e21_V_per_m2": -14.2, "asymmetry": 0.53, "isotope": "59Co", "quadrupole_coupling_size_MHz": 144, "highest_NQR_line_MHz": 29.9}, "Te": {"Vzz_1e21_V_per_m2": 5.22, "asymmetry": 0.2}, "O1": {"Vzz_1e21_V_per_m2": -11.2, "asymmetry": 0.8, "isotope": "17O", "quadrupole_coupling_size_MHz": 6.95, "highest_NQR_line_MHz": 1.9}, "O2": {"Vzz_1e21_V_per_m2": -11.4, "asymmetry": 0.8, "isotope": "17O", "quadrupole_coupling_size_MHz": 7.07, "highest_NQR_line_MHz": 1.93}, "O3": {"Vzz_1e21_V_per_m2": -9.62, "asymmetry": 0.89, "isotope": "17O", "quadrupole_coupling_size_MHz": 5.95, "highest_NQR_line_MHz": 1.6}, "O4": {"Vzz_1e21_V_per_m2": -11.4, "asymmetry": 0.79, "isotope": "17O", "quadrupole_coupling_size_MHz": 7.07, "highest_NQR_line_MHz": 1.93}, "O5": {"Vzz_1e21_V_per_m2": -11.3, "asymmetry": 0.79, "isotope": "17O", "quadrupole_coupling_size_MHz": 6.97, "highest_NQR_line_MHz": 1.91}, "O6": {"Vzz_1e21_V_per_m2": -9.6, "asymmetry": 0.91, "isotope": "17O", "quadrupole_coupling_size_MHz": 5.94, "highest_NQR_line_MHz": 1.59}}}, "structure": {"cell": {"a": 5.058, "b": 8.804, "c": 10.471, "beta": 90.42}, "sites": [["Na", "4a", 0, 0.1637, 0], ["Na", "4a", 0.0009, 0.1682, 0.4321], ["Co", "4a", 0.4949, 0.3305, 0.2161], ["Te", "4a", 0.4996, 0.0006, 0.716], ["O", "4a", 0.1168, 0.3321, 0.613], ["O", "4a", 0.1857, 0.0301, 0.613], ["O", "4a", 0.2, 0.3551, 0.1134], ["O", "4a", 0.3017, 0.142, 0.819], ["O", "4a", 0.314, 0.474, 0.3191], ["O", "4a", 0.3856, 0.1724, 0.3186]], "relaxed_in": "r²SCAN+U (U = 2.3 eV on Co)", "starting_structure": "a guess, made by putting other elements into another crystal's structure, and relaxing or resizing it with learned potentials"}, "ground_state": {"method": "r²SCAN+U", "program": "dft", "energy_above_hull_meV_per_atom": 0, "magnetic_order": "antiferromagnetic", "kind_of_order_is_decided_in_this_method": false}, "notes_on_the_results": {"notes": ["Where the asymmetry is near 1, Vzz's sign and axis say little.", "The remaining notes are on the crystal's structure and ground state.", "The crystal's relaxation began in space group P-31c with 20 atoms in the primitive cell, and didn't keep that symmetry.", "The magnetic order is undecided, since the lowest states are too close to rank with confidence.", "The electrons with a U may settle in several states, and this is the lowest that a search found in this cell."]}, "run_times": {"this_property": ["r²SCAN+U single point with electric field gradients (40 atoms, 90 k-points, spin-polarised): 6.5 min on 16 vCPUs (Intel Xeon)."]}}